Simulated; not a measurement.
{"formula": "Ba2Te3O10", "space_group": "C2/m", "property": "effective masses", "method": {"name": "r²SCAN without spin–orbit coupling or phonons, as the bare bands' conductivity masses, averaged over each edge's carriers at 300 K", "program": "The DFT code and BoltzTraP2 26.3.1"}, "notes": ["A carrier's mass is the harmonic mean over directions.", "The distance to the next band is the least at one k-point, among the states within 0.1 eV of the edge.", "Coordinates of k are in the reciprocal axes of the conventional cell."], "caution": "Some of these results are doubtful; see the notes after them.", "structure": {"cell": {"a": 18.703, "b": 5.958, "c": 8.649, "beta": 111.46}, "sites": [["Ba", "4i", 0.1209, 0, 0.7309], ["Ba", "4i", 0.2095, 0, 0.3071], ["Te", "4g", 0, 0.2541, 0], ["Te", "4i", 0.3205, 0, 0.9939], ["Te", "4i", 0.4211, 0, 0.5321], ["O", "4e", 0.25, 0.25, 0], ["O", "4h", 0, 0.2922, 0.5], ["O", "4i", 0.0246, 0, 0.1595], ["O", "4i", 0.274, 0, 0.7647], ["O", "4i", 0.3572, 0, 0.2289], ["O", "4i", 0.468, 0, 0.7601], ["O", "8j", 0.1133, 0.2474, 0.0104], ["O", "8j", 0.1475, 0.2657, 0.4998]], "relaxed_in": "r²SCAN", "starting_structure": "a calculated one from the Alexandria database"}, "values": {"electron_mass_mₑ": 1.0, "electron_masses_by_direction_mₑ": {"along b": 0.58, "at 17° from [101]": 0.97, "at 22° from c": 6.2}, "electron_density_of_states_mass_mₑ": 1.4, "effective_density_of_conduction_states_at_300_K_per_cm3": 4.2e+19, "conduction_bottom_at": "Γ", "distance_to_the_next_conduction_band_eV": 0.88, "hole_mass_mₑ": 0.94, "hole_masses_by_direction_mₑ": {"at 2° from a": 0.52, "along b": 0.82, "at 2° from the normal to the ab plane": 15}, "hole_density_of_states_mass_mₑ": 1.5, "effective_density_of_valence_states_at_300_K_per_cm3": 4.7e+19, "valence_top_at": "zone-boundary point k = (0, 0, 0.5)", "distance_to_the_next_valence_band_eV": 1.18}, "ground_state": {"method": "r²SCAN", "program": "dft", "energy_above_hull_meV_per_atom": 102, "magnetic_order": "none"}, "notes_on_the_results": {"notes": ["The gap of these bands, 0.68 eV, is well under HSE06's with spin–orbit coupling, 1.38, so their edges may be other states than the real ones, or have other shapes.", "The remaining notes are on the crystal's structure and ground state.", "At its size, the gap in r²SCAN is typically 20 to 40% too narrow, by our tests, and can be under half the real one."], "on_the_method": {"known_error": "These bands' gap is far from HSE06's, which our tests don't cover, and a light band's mass can then be off by a factor of two or more."}}, "run_times": {"this_property": ["r²SCAN single point with band energies, 5 runs (30 atoms, 72 k-points): from 27 s (bands at 40 k-points) to 94 s (bands at 320 k-points) on 16 vCPUs (Intel Xeon), summing to 4.9 min.", "BoltzTraP2, band interpolation and Boltzmann transport (30 atoms, 2 bands, 447 irreducible k-points): 3 s on 4 vCPUs (AMD EPYC).", "Together these used 79 vCPU-minutes."]}}